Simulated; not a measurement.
{"formula": "Ca2AlMoO6", "space_group": "P2_1/c", "property": "surface energy and band edges", "of": {"face": "(0 0 1)", "termination": "half a plane of Ca2O2, with 2 O at 1.64 Å beneath it as cut"}, "method": {"name": "r²SCAN+U (U = 2.7 eV on Mo) on a slab, with HSE06 for the band edges that are marked so", "program": "dft", "known_error": "Magnets with a gap are untested, and on ten faces of other crystals ionisation energies were on average 0.8 eV too low in r²SCAN and 0.4 eV off in HSE06, and up to 1.7 and 1.1 too low. No slab in those tests had a U."}, "notes": ["The slab was started in the crystal's magnetic order, and no other was tried at the face.", "The band edges are the crystal's own, and leave out the face's states in the gap.", "The moments are sizes, for each element's outermost atoms, however deep those lie. Each is within a sphere whose radius is about 0.4 of its atom's shortest bond, so a change in that bond at the face changes the value by that alone.", "The cut leaves half of one plane on each side, and a face that ends in a whole plane can have very different values.", "The cut breaks 28.0 Ca–O (2.40 to 2.66 Å) and 7.0 Al–O (1.89 Å) bonds per nm², besides 7.0 Ca–O (3.01 Å) contacts, for the two new faces together.", "The slab is bare and stoichiometric. A learned potential (PET-OMat) chose its cut and starting positions, from which r²SCAN+U relaxed it, with its middle held. A reconstruction may have been missed.", "The remaining notes are on the crystal's structure and ground state.", "The gap in r²SCAN+U may be too narrow, but a U on Mo or W can also open a gap in a crystal that is really a metal.", "r²SCAN+U can choose the wrong magnetic order, or give one to a crystal that really has none.", "A U can give moments to a compound with one d electron that really has none, as it does the metal SrVO₃, and VO₂, whose ions really pair."], "caution": "Some of these results are doubtful; see the notes after them.", "values": {"surface_energy_J_per_m2": 1.5, "ionisation_energy_eV": 3.08, "electron_affinity_eV": 1.98, "ionisation_energy_hse06_eV": 3.16, "electron_affinity_hse06_eV": 1.61, "gap_at_face_eV": 0.72, "filled_surface_states_above_valence_top_eV": 0.37, "tensile_surface_stress_averaged_over_directions_N_per_m": -0.4, "outer_atoms_move_out_from_slab_middle_A": {"Ca": -0.34, "O": -0.07}, "moment_within_spheres_of_topmost_atoms_μB": {"Mo": 0.47}, "their_moment_within_spheres_in_the_crystal_μB": {"Mo": 0.53}}, "structure": {"cell": {"a": 5.328, "b": 5.372, "c": 9.264, "beta": 124.63}, "sites": [["Ca", "4e", 0.2402, 0.0378, 0.7467], ["Al", "2a", 0, 0, 0], ["Mo", "2d", 0.5, 0, 0.5], ["O", "4e", 0.1635, 0.2191, 0.4603], ["O", "4e", 0.2566, 0.7148, 0.4651], ["O", "4e", 0.3144, 0.0164, 0.2427]], "relaxed_in": "r²SCAN+U (U = 2.7 eV on Mo)", "starting_structure": "a calculated one from the Alexandria database", "slab": {"atoms": 60, "thickness_A": 22.9, "surface_cell": {"a": 5.33, "b": 5.37, "gamma": 90.0}}}, "ground_state": {"method": "r²SCAN+U", "program": "dft", "energy_above_hull_meV_per_atom": 8, "magnetic_order": "ferromagnetic"}, "notes_on_the_results": {"notes": ["In HSE06 the crystal and the slab may have their open shells in different states, so its band edges are less sure.", "In the slab's middle, the orbitals that have a U started from the crystal's own filling. Near its faces they went on from a thinner slab's, which had started from that too. The free atoms were slightly shaken. Some or all of the outer Mo ions ended in another filling than the crystal's. The outer ions' other fillings weren't searched, and one may lie lower.", "Another cut of this face gives 1.36 J/m², as the mean of its two sides."]}, "run_times": {"this_property": ["The learned potential PET-OMat, first guess at the structure, which DFT may not use (20 atoms): 9 s on 4 vCPUs (Intel Xeon).", "The learned potential PET-OMat, screening and relaxations of candidate slabs, 3 runs (at most 96 atoms): from 2.6 min (1 face) to 9.5 min (14 faces) on 16 vCPUs (AMD EPYC), summing to 15 min.", "r²SCAN+U relaxation in a fixed cell, 12 runs (spin-polarised): from 33 s (20 atoms, 60 k-points, 6 steps) to 4.5 min (60 atoms, 25 k-points, cell with vacuum, 8 steps) on 16 vCPUs, summing to 24 min.", "r²SCAN+U single point, 2 runs (20 atoms, 60 k-points, spin-polarised): 19 to 20 s each on 4 vCPUs (AMD EPYC).", "r²SCAN+U single point, 15 runs (spin-polarised): from 15 s (20 atoms, 4×4×4 k-mesh) to 2.1 min (60 atoms, 36 k-points, cell with vacuum) on 16 vCPUs (AMD EPYC), summing to 15 min.", "r²SCAN+U single point with band energies, 3 runs (60 atoms, spin-polarised, cell with vacuum): from 2.9 min (12 k-points, bands at 29 k-points) to 3.8 min (36 k-points, bands at 38 k-points) on 16 vCPUs (AMD EPYC), summing to 10 min.", "r²SCAN+U single point with band energies (20 atoms, 36 k-points, bands at 1 k-point, spin-polarised): 14 s on 4 vCPUs (AMD EPYC).", "HSE06 single point with band energies, 2 runs (20 atoms, 36 k-points, bands at 4 k-points, spin-polarised): 51 to 54 s each on 16 vCPUs (AMD EPYC).", "PBEsol+U single point, 2 runs (20 atoms, 12 k-points, spin-polarised): 9 to 10 s each on 4 vCPUs (AMD EPYC).", "PBEsol+U search for the lowest filling of the orbitals (20 atoms, 12 k-points, spin-polarised, light settings): 96 s on 4 vCPUs (AMD EPYC).", "HSE06 single point, 3 runs (40 atoms, spin-polarised, cell with vacuum): from 25 min (6 k-points) to 41 min (12 k-points) on 16 vCPUs, summing to 99 min.", "Together these used 44 vCPU-hours.", "These runs were for 5 cuts of its faces together."]}}